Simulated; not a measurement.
{"reaction": "[Ga(H₂O)₆]³⁺ + C₄H₁₃N₃ ⇌ [Ga(C₄H₁₃N₃)(H₂O)₃]³⁺ + 3 H₂O", "what": "Binding of C₄H₁₃N₃, to give Ga(III) with 1 × diethylenetriamine, at a net charge of +3", "ligand": {"name": "diethylenetriamine", "as_a_neutral_molecule": "C₄H₁₃N₃", "SMILES_without_its_movable_protons,_and_with_its_donors_numbered": "[NH2:1]CC[NH:2]CC[NH2:3]"}, "about": "An equilibrium in water at 25 °C and infinite dilution, of the sort that decides what wet etches, cleans and polishes dissolve and keep in solution. A complex here has one central atom, and is given in its lowest form found, with whatever number of bound waters that has. Ions and ligands are crossed to fill series, so many of these species would really precipitate, polymerise or react further, or form too slowly to be seen, and none of that is considered.", "series": ["Binding of C₄H₁₃N₃, to give M(III) with 1 × diethylenetriamine, at a net charge of +3", "Binding of L, with a charge of 0, to give Ga(III) with 1 × L, at a net charge of +3", "Binding of C₄H₁₃N₃, to give Ga(III) with n × diethylenetriamine, at a net charge of +3"], "method": {"solvent": "There are two models of the water, both inside a continuum. The fuller one gives each solute 12 explicit outer waters, beyond any that are bound to its centre. The other has no outer waters. The continuum has no hydrogen bonds, and hydrates small or highly charged ions too weakly, so without outer waters a reaction that neutralises charge is often too favourable by many powers of ten.", "structures": "The learned potential OrbMol-v2, with a cheap continuum and corrections from DFT, searched the number of bound waters, the donors, the protons' places, the shape and the conformation. The lowest forms were then relaxed in B3LYP-D4 by PySCF, in C-PCM water with SMD's radii, with def2-SVP on H to F, def2-TZVP on heavier atoms (less the main groups' f functions), and diffuse functions on N, chalcogens and halogens. They were ranked by their free energy in ωB97M-V, the main method, less 8 kJ/mol for each bound water, which is our estimate of its gain from outer waters. The lowest was given outer waters, as were any close second and any likely form with one or two more bound waters, which may last only among outer ones. The lowest of those was then taken, by that method and the potential's vibrations, or by DFT's own where those were in doubt. It's used in every method. The model with no outer waters uses the form from which that cluster was begun, which needn't be its own lowest. Except under its clusters, a species is described below as it is with no outer waters.", "outer_waters": "The learned potential searched about 250 arrangements of the outer waters on that form, and B3LYP-D4 relaxed the whole of the likeliest cluster in which the solute keeps its protons and ligands. Its vibrations are from one-sided differences of DFT's forces, less the potential's estimate of their anharmonic error. A solute X has the chemical potential of X(H₂O)₁₂, less that of (H₂O)₁₂ at a twelfth of the liquid's concentration. One minimum so stands for the liquid's many arrangements. Bound waters may come off as it relaxes, which leaves more than 12 outer ones, and those further ones are subtracted at water's own chemical potential. The solute's conformation isn't searched again among the waters, so it may keep an inner hydrogen bond that they would really open. A free ligand, or an ion with only water's ligands, usually has the mean of two or three independent searches. Any CCSD(T) value with outer waters is ωB97M-V's, plus what CCSD(T) changes in the reaction without them, in which each proton is for this counted as H₃O⁺ less H₂O. There is none if a species has another form among the waters.", "free_energies": "All methods share the terms for nuclear motion: a rigid rotor with B3LYP-D4's unscaled harmonic vibrations, from differences of its forces, with Grimme's free-rotor entropy for modes under about 100 cm⁻¹. Small imaginary wavenumbers, which waters' nearly free turns often give, count as real. The terms include the spin's multiplicity and the symmetry number, which for a complex and its clusters is that of its donors on the nearest ideal polyhedron, halved if it's chiral and its ligand isn't. A linear complex has the whole molecule's, if that is larger. Other forms, conformers and orbital degeneracy aren't counted. Solutes are at 1 mol/L, and water is the pure liquid.", "energies": "Final energies are single points by PySCF, in the def2-TZVPD basis with density fitting, in SMD's continuum of water at 25 °C, with SMD18's radii for Br and I and at least 2 Å for each metal. Elements past Kr have def2's scalar-relativistic core potentials, and there is no other relativity, no spin–orbit coupling and no counterpoise correction. The second continuum is C-PCM, with 1.2 times the van der Waals radii (1.32 Å for H, and at least 2.4 Å for metals) and no surface tensions. The values in a vacuum are on the same structures. There most ions with two or more negative charges don't bind their last electrons, which only the basis holds in. CCSD(T) is a composite estimate of its basis limit in a vacuum, with ωB97M-V's solvation energy added: Hartree–Fock in quadruple zeta, MP2's correlation extrapolated from triple and quadruple zeta (both by PySCF), and Psi4's DLPNO-CCSD(T) less its local MP2 in triple zeta, with its normal cut-offs, but for a tight one on pairs and looser ones on triples. The bases are jun-cc-pV(n+d)Z for H, B to F and Al to Cl, cc-pwCVnZ for the d block, and aug-cc-pwCVnZ less its highest diffuse shell for the heavier p block, with core potentials from Cu on. The d block's outer cores and the heavier p block's d shells are correlated, and other cores are frozen. On 14 small reactions of ours, the local approximation was 0.014 eV (0.6% of their mean size) from canonical CCSD(T) on average, and at most 0.04 eV (3%), and bound every complex a little too weakly.", "water": "With outer waters, a water molecule's chemical potential is the step from (H₂O)₁₂ to (H₂O)₁₃, by the means of about 16 searches of each. Without them, it's that of one molecule in the continuum, at 55.34 mol/L.", "properties": "Charges, spins and Wiberg's bond orders are of ωB97M-V's orbitals in SMD, in intrinsic atomic orbitals that are built on the free atoms' Hartree–Fock orbitals. The frontier levels are that calculation's too, where the lowest empty one is often a diffuse state, and the dipole is about the centre of mass.", "tests": "Of 464 species that were searched again with twice the starts, 13 came out over 14 kJ/mol lower with outer waters, which is 2.5 powers of ten in a constant, and 13 as much higher. The largest fall was 25 kJ/mol. Of 925 searches of outer waters on ions that had several, 1 ended over 25 kJ/mol above their middle one, or the lower of two. Such a stray is left out, but wouldn't be noticed in a complex with a ligand, which nearly always has only one. In 189 reactions with no outer waters, ωB97M-V/def2-QZVPPD was 2.9 kJ/mol from the main method on average (4.2% of their free energies' mean size). In 189 reactions with no outer waters, ωB97M-V by Psi4 was 0.9 kJ/mol from the main method on average (1.3% of their free energies' mean size).", "runs": "The runs below include those on rival forms, whose warnings needn't apply to the forms that are used."}, "results": [{"model": "with 12 outer waters", "equation": "[Ga(H₂O)₆]³⁺ + C₄H₁₃N₃ ⇌ [Ga(C₄H₁₃N₃)(H₂O)₃]³⁺ + 3 H₂O", "known_error": "Against 553 binding constants that were measured, or follow from measured constants, ωB97M-V's values with 12 outer waters were 2.5 powers of ten off on average (50% of their mean size), with a mean error of +1.8. The other methods' average misses were: PBE0-D3(BJ) 3.3, r²SCAN-D4 2.9, CCSD(T) 2.5 (on 131). Between like-charged cases that differ only in the ion or the ligand, the 2741 changes were off by 67% of their measured mean size, and 92% of the 1754 of a power of ten or more had the right sign. Within one oxidation state, the 2708 changes were off by 67% of their measured mean size, and 92% of the 1736 of a power of ten or more had the right sign. The check of ωB97M-V, whose marks were 2 powers of ten, 50% and 85%, was missed. For the 80 with a ligand that we class, like this one, as binding by three or more donors, the mean error was +6.2, with a standard deviation of 4.0. For the 7 with this ion, the mean error was +3.3, with a standard deviation of 3.2. For the 3 with this ligand, the mean error was +4.5. Too few have this case's charges to give an error for those.", "scatter": "Independent searches of one solute's outer waters scatter by about 6 kJ/mol, which here is a standard deviation of about 1.3 in the value.", "log₁₀ K of binding": {"ωB97M-V": 16.0, "PBE0-D3(BJ)": 18.0, "r²SCAN-D4": 14.1, "CCSD(T)": 18.6}, "agreement": "The 4 methods agree in sign, and span 4.5, or 28% of ωB97M-V's value. They share the structures and the model of the water, whose errors aren't in that spread."}, {"model": "with no outer waters", "equation": "[Ga(H₂O)₆]³⁺ + C₄H₁₃N₃ ⇌ [Ga(C₄H₁₃N₃)(H₂O)₃]³⁺ + 3 H₂O", "known_error": "Against 553 binding constants that were measured, or follow from measured constants, ωB97M-V's values with no outer waters were 9.3 powers of ten off on average (185% of their mean size), with a mean error of +9.3. The other methods' average misses were: PBE0-D3(BJ) 10.0, r²SCAN-D4 10.1, LC-ωPBE-D3(BJ) 10.4, CCSD(T) 9.1 (on 188). Between like-charged cases that differ only in the ion or the ligand, the 2741 changes were off by 121% of their measured mean size, and 93% of the 1754 of a power of ten or more had the right sign. Within one oxidation state, the 2708 changes were off by 120% of their measured mean size, and 93% of the 1736 of a power of ten or more had the right sign. The check of ωB97M-V, whose marks were 2 powers of ten, 50% and 85%, was missed. For the 80 with a ligand that we class, like this one, as binding by three or more donors, the mean error was +16.8, with a standard deviation of 9.9. For the 7 with this ion, the mean error was +16.2, with a standard deviation of 8.6. For the 3 with this ligand, the mean error was +10.7. Too few have this case's charges to give an error for those.", "log₁₀ K of binding": {"ωB97M-V": 27.5, "PBE0-D3(BJ)": 29.6, "r²SCAN-D4": 26.9, "LC-ωPBE-D3(BJ)": 31.7, "CCSD(T)": 30.1}, "agreement": "The 5 methods agree in sign, and span 4.8, or 17% of ωB97M-V's value. They share the structures and the model of the water, whose errors aren't in that spread.", "in_another_continuum": {"ωB97M-V in C-PCM": 33.7}}], "free_energy's_parts_kJ_per_mol": {"ωB97M-V energy in a vacuum": -285.5, "ωB97M-V SMD solvation": 155.5, "B3LYP-D4 nuclear motion, with spin and symmetry": -26.9, "total with no outer waters": -156.9, "ωB97M-V change to the model with outer waters": 65.5, "total with 12 outer waters": -91.4}, "species": [{"species": "[Ga(H₂O)₆]³⁺", "spin": "singlet", "coordination_number": 6, "shape": "octahedral", "bonds_to_the_centre": [{"donor": "H₂O", "B3LYP-D4_lengths_Å": [1.991, 1.992, 1.993, 1.997, 1.997, 1.997], "ωB97M-V_bond_orders": [0.4, 0.4, 0.4, 0.41, 0.41, 0.41]}], "ωB97M-V_charges_e": {"Ga": 1.45, "H₂O, on average": 0.26}, "most_positive_proton": {"on": "O", "ωB97M-V_charge_e": 0.459, "B3LYP-D4_bond_length_Å": 0.974}, "ωB97M-V_levels_eV": {"highest filled": -13.334, "lowest empty": 0.024}, "ωB97M-V_dipole_D": 5.44, "ωB97M-V_SMD_solvation_energy_kJ_per_mol": -2002.0, "CCSD_T1_diagnostic": 0.0099, "B3LYP-D4_zero_point_energy_kJ_per_mol": 399.4, "symmetry_number": 24, "searched": {"relaxations by the learned potential": 264, "constitutions ranked by DFT": 7, "forms that DFT began to relax": 4}, "its_clusters_with_outer_waters": [{"hydrogen_bonds_given_to_the_outer_waters": 12, "hydrogen_bonds_taken_from_them": 1, "ωB97M-V_charge_on_them_e": 1.03, "B3LYP-D4_bonds_to_the_centre_Å": {"H₂O": [1.981, 1.985, 1.989, 1.994, 2.031, 2.034]}, "ωB97M-V_chemical_potential_less_that_with_no_outer_waters_kJ_per_mol": -91.6}, {"hydrogen_bonds_given_to_the_outer_waters": 12, "hydrogen_bonds_taken_from_them": 2, "ωB97M-V_charge_on_them_e": 1.04, "B3LYP-D4_bonds_to_the_centre_Å": {"H₂O": [1.981, 1.982, 1.991, 1.997, 2.013, 2.026]}, "ωB97M-V_chemical_potential_less_that_with_no_outer_waters_kJ_per_mol": -92.7}, {"hydrogen_bonds_given_to_the_outer_waters": 12, "hydrogen_bonds_taken_from_them": 1, "ωB97M-V_charge_on_them_e": 1.04, "B3LYP-D4_bonds_to_the_centre_Å": {"H₂O": [1.988, 1.988, 1.991, 1.993, 2.008, 2.031]}, "ωB97M-V_chemical_potential_less_that_with_no_outer_waters_kJ_per_mol": -103.5}]}, {"species": "C₄H₁₃N₃", "spin": "singlet", "most_positive_proton": {"on": "N", "ωB97M-V_charge_e": 0.298, "B3LYP-D4_bond_length_Å": 1.021}, "ωB97M-V_most_negative_donor's_charge_e": -0.73, "ωB97M-V_levels_eV": {"highest filled": -8.738, "lowest empty": 1.395}, "ωB97M-V_dipole_D": 3.0, "ωB97M-V_SMD_solvation_energy_kJ_per_mol": -45.1, "CCSD_T1_diagnostic": 0.0092, "B3LYP-D4_zero_point_energy_kJ_per_mol": 483.0, "symmetry_number": 1, "searched": {"relaxations by the learned potential": 176, "constitutions ranked by DFT": 1, "forms that DFT began to relax": 5}, "its_clusters_with_outer_waters": [{"hydrogen_bonds_given_to_the_outer_waters": 1, "hydrogen_bonds_taken_from_them": 3, "ωB97M-V_charge_on_them_e": -0.32, "ωB97M-V_chemical_potential_less_that_with_no_outer_waters_kJ_per_mol": 2.6}, {"hydrogen_bonds_given_to_the_outer_waters": 0, "hydrogen_bonds_taken_from_them": 3, "ωB97M-V_charge_on_them_e": -0.36, "ωB97M-V_chemical_potential_less_that_with_no_outer_waters_kJ_per_mol": -0.1}, {"hydrogen_bonds_given_to_the_outer_waters": 1, "hydrogen_bonds_taken_from_them": 3, "ωB97M-V_charge_on_them_e": -0.36, "ωB97M-V_chemical_potential_less_that_with_no_outer_waters_kJ_per_mol": -2.3}]}, {"species": "[Ga(C₄H₁₃N₃)(H₂O)₃]³⁺", "spin": "singlet", "coordination_number": 6, "shape": "octahedral", "opposite_each_other": ["H₂O and amine N (like atom 1) of C₄H₁₃N₃", "H₂O and amine N (like atom 1) of C₄H₁₃N₃", "H₂O and amine N (like atom 2) of C₄H₁₃N₃"], "bonds_to_the_centre": [{"donor": "amine N (like atom 1) of C₄H₁₃N₃", "B3LYP-D4_lengths_Å": [2.045, 2.051], "ωB97M-V_bond_orders": [0.46, 0.46]}, {"donor": "amine N (like atom 2) of C₄H₁₃N₃", "B3LYP-D4_lengths_Å": [2.075], "ωB97M-V_bond_orders": [0.43]}, {"donor": "H₂O", "B3LYP-D4_lengths_Å": [2.034, 2.071, 2.072], "ωB97M-V_bond_orders": [0.39, 0.37, 0.37]}], "ωB97M-V_charges_e": {"Ga": 1.28, "C₄H₁₃N₃": 0.99, "H₂O, on average": 0.24}, "most_positive_proton": {"on": "O", "ωB97M-V_charge_e": 0.454, "B3LYP-D4_bond_length_Å": 0.974}, "ωB97M-V_levels_eV": {"highest filled": -11.367, "lowest empty": 0.259}, "ωB97M-V_dipole_D": 8.46, "ωB97M-V_SMD_solvation_energy_kJ_per_mol": -1799.1, "CCSD_T1_diagnostic": 0.01, "B3LYP-D4_zero_point_energy_kJ_per_mol": 706.3, "symmetry_number": 1, "searched": {"relaxations by the learned potential": 220, "constitutions ranked by DFT": 27, "forms that DFT began to relax": 9}, "other_forms": [{"form": "[Ga(C₄H₁₄N₃)(OH)(H₂O)₃]³⁺", "spin": "singlet", "shape": "octahedral", "donors": {"amine N (like atom 2) of C₄H₁₄N₃": 1, "amine N (like atom 1) of C₄H₁₄N₃": 1, "OH": 1, "H₂O": 3}, "the_ligands'_movable_protons_are_on": {"amine N (like atom 1)": 1}, "free_energy_above_it_with_no_outer_waters_kJ_per_mol": {"ωB97M-V": 2.3, "PBE0-D3(BJ)": 0.8, "r²SCAN-D4": -5.4, "LC-ωPBE-D3(BJ)": 6.5}}], "B3LYP-D4_harmonic_wavenumbers_cm⁻¹": "48 81 100 120 129 151 153 170 192 199 225 237 262 276 289 321 333 375 396 409 433 475 484 513 528 541 586 671 695 721 734 759 827 871 876 904 984 1003 1018 1047 1050 1085 1094 1133 1140 1179 1232 1282 1302 1320 1330 1372 1377 1402 1415 1439 1452 1463 1469 1477 1571 1576 1605 1609 1612 3081 3092 3093 3096 3141 3149 3156 3160 3457 3470 3502 3524 3534 3709 3717 3723 3781 3788 3794", "B3LYP-D4_atoms_Å": "Ga 0.000 0.000 0.000; N -0.729 -1.888 0.290; C -0.415 -2.670 -0.935; C 1.027 -2.387 -1.340; N 1.299 -0.918 -1.333; C 2.672 -0.558 -0.886; C 2.760 -0.679 0.634; N 1.614 0.034 1.265; H -0.289 -2.317 1.112; H -1.737 -1.891 0.476; H -0.551 -3.745 -0.757; H -1.115 -2.356 -1.720; H 1.237 -2.801 -2.336; H 1.708 -2.863 -0.624; H 1.144 -0.544 -2.273; H 2.861 0.476 -1.204; H 3.417 -1.211 -1.362; H 3.714 -0.267 0.990; H 2.706 -1.730 0.946; H 1.857 1.014 1.444; H 1.398 -0.378 2.178; O -1.514 0.263 -1.389; O 0.558 1.905 -0.595; O -1.191 0.817 1.432; H 0.751 2.045 -1.539; H -2.104 1.015 1.158; H -2.396 -0.104 -1.200; H -0.047 2.621 -0.332; H -0.866 1.609 1.898; H -1.662 1.174 -1.697", "forms_compared_with_outer_waters": {"about": "Each is from its own search, and as DFT left it. Their free energies are by ωB97M-V and the learned potential's vibrations, and are unsure by about 10 kJ/mol. ", "forms": [{"form": "[Ga(C₄H₁₃N₃)(H₂O)₃]³⁺", "spin": "singlet", "shape": "octahedral", "donors": {"amine N (like atom 1) of C₄H₁₃N₃": 2, "amine N (like atom 2) of C₄H₁₃N₃": 1, "H₂O": 3}, "free_energy_kJ_per_mol": 0}, {"form": "[Ga(C₄H₁₄N₃)(OH)(H₂O)₃]³⁺", "spin": "singlet", "shape": "octahedral", "donors": {"amine N (like atom 2) of C₄H₁₄N₃": 1, "amine N (like atom 1) of C₄H₁₄N₃": 1, "OH": 1, "H₂O": 3}, "the_ligands'_movable_protons_are_on": {"amine N (like atom 1)": 1}, "free_energy_kJ_per_mol": 19}]}, "its_clusters_with_outer_waters": [{"hydrogen_bonds_given_to_the_outer_waters": 10, "hydrogen_bonds_taken_from_them": 2, "ωB97M-V_charge_on_them_e": 0.63, "B3LYP-D4_bonds_to_the_centre_Å": {"amine N (like atom 1) of C₄H₁₃N₃": [2.062, 2.067], "amine N (like atom 2) of C₄H₁₃N₃": [2.105], "H₂O": [1.996, 2.019, 2.072]}, "ωB97M-V_chemical_potential_less_that_with_no_outer_waters_kJ_per_mol": -57.4}], "the_first_cluster's_B3LYP-D4_atoms_Å": "Ga 0.000 0.000 0.000; N -0.635 -1.933 0.365; C -0.135 -2.788 -0.735; C 1.326 -2.444 -1.006; N 1.505 -0.969 -1.107; C 2.789 -0.474 -0.554; C 2.730 -0.493 0.975; N 1.454 0.094 1.459; H -0.276 -2.247 1.276; H -1.658 -1.980 0.412; H -0.227 -3.854 -0.484; H -0.751 -2.591 -1.623; H 1.672 -2.931 -1.928; H 1.946 -2.811 -0.178; H 1.432 -0.695 -2.089; H 2.934 0.549 -0.923; H 3.630 -1.091 -0.906; H 3.589 0.056 1.383; H 2.788 -1.524 1.346; H 1.592 1.070 1.753; H 1.137 -0.430 2.284; O -1.391 0.034 -1.536; O 0.609 1.798 -0.688; O -1.348 0.783 1.248; H 0.849 1.846 -1.663; H -2.292 0.889 0.901; H -2.176 -0.547 -1.324; H 0.033 2.584 -0.496; H -1.107 1.670 1.666; H -1.785 0.943 -1.672; O 1.300 1.826 -3.234; H 0.836 1.038 -3.611; H 0.965 2.587 -3.732; O 1.898 2.844 2.587; H 2.371 2.833 3.435; H 2.344 3.528 2.062; O -3.814 1.133 0.455; H -3.655 1.711 -0.322; H -4.184 1.699 1.180; O -2.539 2.193 4.360; H -2.610 2.399 5.304; H -2.334 1.229 4.300; O -1.896 -0.429 3.692; H -1.741 -0.102 2.776; H -2.705 -0.960 3.639; O -0.984 3.904 -0.150; H -0.636 4.794 -0.313; H -1.045 3.796 0.829; O -2.630 2.396 -1.702; H -2.907 2.793 -2.541; H -2.092 3.076 -1.230; O -4.596 2.657 2.558; H -3.925 2.503 3.265; H -5.448 2.434 2.960; O -0.825 3.065 2.414; H 0.135 3.042 2.638; H -1.342 2.921 3.239; O 0.350 -2.020 3.242; H -0.447 -1.555 3.582; H 0.679 -2.553 3.980; O -3.460 -1.365 -0.604; H -3.836 -0.570 -0.163; H -4.155 -1.702 -1.189; O -0.002 -0.487 -3.890; H -0.525 -0.539 -4.704; H -0.651 -0.398 -3.158"}], "run_times": ["a search by a learned potential (OrbMol-v2, with a cheap continuum), with single points by B3LYP-D4 in C-PCM water in PySCF, 3 runs (3 to 22 atoms): 18 to 231 s each on 8 vCPUs (AMD EPYC).", "relaxation of the likeliest forms by B3LYP-D4 in C-PCM water, in PySCF, 2 runs (19 to 20 atoms): 270 to 287 s each on 8 vCPUs (AMD EPYC).", "a search by a learned potential (OrbMol-v2, with a cheap continuum), with single points and forces by B3LYP-D4 in C-PCM water in PySCF (22 atoms): 124 s on 8 vCPUs (Intel Xeon).", "relaxation of the likeliest forms by B3LYP-D4 in C-PCM water, in PySCF (3 atoms): 17 s on 4 vCPUs (AMD EPYC).", "vibrations by B3LYP-D4 in C-PCM water, in PySCF (3 atoms): 5 s on 4 vCPUs (AMD EPYC).", "def2-TZVPD single points in PySCF, in four functionals in SMD water, and in ωB97M-V also in C-PCM and a vacuum, 9 runs (3 to 30 atoms): 11 to 1,245 s each on 4 vCPUs (AMD EPYC, Intel Xeon).", "vibrations by B3LYP-D4 in C-PCM water, in PySCF, 4 runs (19 to 33 atoms): 150 to 1,610 s each on 16 vCPUs (AMD EPYC, Intel Xeon).", "a search of outer waters by a learned potential (OrbMol-v2, with a cheap continuum), 8 runs (55 to 69 atoms): 591 to 2,310 s each on 32 vCPUs (AMD EPYC, Intel Xeon).", "relaxation with outer waters by B3LYP-D4 in C-PCM water, in PySCF, 6 runs (55 to 56 atoms): 535 to 1,029 s each on 16 vCPUs (AMD EPYC, Intel Xeon).", "vibrations with outer waters by B3LYP-D4 in C-PCM water, in PySCF, 15 runs (55 to 66 atoms): 1,530 to 4,387 s each on 32 vCPUs (AMD EPYC, Intel Xeon).", "def2-TZVPD single points in PySCF, in three functionals in SMD water, 6 runs (55 to 56 atoms): 849 to 1,101 s each on 16 vCPUs (AMD EPYC, Intel Xeon).", "a search by a learned potential (OrbMol-v2, with a cheap continuum), with single points and forces by B3LYP-D4 in C-PCM water in PySCF (36 atoms): 706 s on 16 vCPUs (Intel Xeon).", "relaxation of the likeliest forms by B3LYP-D4 in C-PCM water, in PySCF (36 atoms): 1,103 s on 16 vCPUs (AMD EPYC).", "def2-TZVPD single points in PySCF, in four functionals in SMD water, and in ωB97M-V also in C-PCM and a vacuum, 3 runs (33 to 36 atoms): 714 to 1,044 s each on 8 vCPUs (AMD EPYC).", "relaxation with outer waters by B3LYP-D4 in C-PCM water, in PySCF, 2 runs (66 to 69 atoms): 1,210 to 1,339 s each on 32 vCPUs (AMD EPYC).", "def2-TZVPD single points in PySCF, in three functionals in SMD water, 2 runs (66 to 69 atoms): 1,234 to 1,376 s each on 32 vCPUs (AMD EPYC, Intel Xeon)."]}